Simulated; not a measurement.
{"formula": "KCoIrS3", "space_group": "P2_1/m", "property": "refractive index and optical absorption", "method": {"name": "r²SCAN by independent particles, moved to HSE06's gap, without excitons, local fields, phonons or spin–orbit coupling", "program": "dft", "known_error": "We have no test on magnets, and in our tests on 54 other crystals with direct gaps over 1.2 eV, it missed the refractive index measured below the gap by 3% on average."}, "notes": ["HSE06 can open a false gap in a magnetic chalcogenide, pnictide or intermetallic compound of V, Cr, Fe, Co or Ni that is really a metal, or make a real gap far too wide: in one of our tests three times the measured one.", "The onsets share the error of HSE06's gap. In our tests on 44 magnetic insulators of 3d metals, HSE06 missed the measured gap, mostly an edge of absorption, by 0.7 eV on average, and was usually too wide.", "The remaining notes are on the crystal's structure and ground state.", "r²SCAN's large moments can open a gap in a chalcogenide or pnictide of Fe, Co or Ni that is really a metal, as FeSe is, though a real gap may also be over twice as wide.", "r²SCAN can choose the wrong magnetic order, or give one to a crystal that really has none."], "caution": "Some of these results are doubtful; see the notes after them.", "structure": {"cell": {"a": 8, "b": 3.643, "c": 9.099, "beta": 113.45}, "sites": [["K", "2e", 0.2355, 0.25, 0.2568], ["Co", "2e", 0.0857, 0.25, 0.6026], ["Ir", "2e", 0.6744, 0.25, 0.1544], ["S", "2e", 0.1287, 0.25, 0.8602], ["S", "2e", 0.5279, 0.25, 0.8712], ["S", "2e", 0.7724, 0.25, 0.4469]], "relaxed_in": "r²SCAN", "starting_structure": "a calculated one from the Alexandria database"}, "values": {"refractive_index_at_long_wavelengths": 2.69, "electronic_permittivity": 7.23, "refractive_index_at_589_nm": 3.15, "refractive_index_at_589_nm_by_polarisation": {"at 24° from a": 2.44, "at 37° from b": 3.2, "at 53° from b": 3.68}, "birefringence_at_long_wavelengths": 0.629, "birefringence_at_589_nm": 1.245, "abbe_number": null, "onset_of_direct_absorption_at_1_per_μm_eV": 2.16, "onset_above_band_gap_eV": 0.01, "onset_of_direct_absorption_at_10_per_μm_eV": 2.43, "direct_absorption_at_589_nm_per_μm": 0, "efficiency_of_an_ideal_solar_cell_0.5_μm_thick_by_direct_absorption_percent": 19.1}, "ground_state": {"method": "r²SCAN", "program": "dft", "energy_above_hull_meV_per_atom": 19, "magnetic_order": "antiferromagnetic"}, "notes_on_the_results": {"notes": ["Every transition is moved up by 1.46 eV, which makes the least direct gap 2.16 eV, as in HSE06. That is also its band gap, to within 0.02 eV.", "The transition across r²SCAN's least direct gap is weak: its Kane energy 2|p|²/m is 0.02 eV, as a mean over polarisations. The first transition at that point whose mean Kane energy is 1 eV or more lies 2.78 eV higher.", "Some polarisation reaches 1 per μm at 2.16 eV, and at 2.42 eV all of them do, a spread of 0.26 eV. The first polarisation lies at 33° from b and the last at 20° from a, 82° apart.", "Up to 9 eV, the mean ε₂, smoothed by 0.1 eV, has peaks of 7.6 at 4.1 eV and 6.0 at 7.7 eV.", "The mean index doesn't rise from 656 nm to 486, where it is 2.97 and 2.96, so it has no Abbe number.", "Sunlight (AM1.5G) offers 11.6 mA/cm² above the band gap of 2.15 eV, of which a film 500 nm thick on a mirror, with no reflection at its front, absorbs 11.2. With only the radiative loss of a perfect absorber with that gap, a film's efficiency would be 19.1%. That is as uncertain as the absorption near the edge.", "The shift exceeds the gap that it corrects, so the strength of the absorption near the edge is uncertain. Where that absorption is strong, the index is uncertain too, even at long wavelengths. In a magnet one shift for all transitions is crude, and those within an ion's own shell, which colour many such crystals, are missing. Its magnetic order, with its orbitals, has less symmetry than the given structure, and so adds to any difference between polarisations. Domains, or warmth, would average that part out. If p, d or f levels of Ir form a band edge, spin–orbit coupling mixes them, which can brighten a weak or forbidden transition, though not one that parity forbids, and can shrink the spread between polarisations.", "The remaining notes are on the crystal's structure and ground state.", "In its magnetic order, a distortion strains the crystal by up to 0.8% and shifts atoms by up to 0.07 Å, which is averaged out in the structure that is given."]}, "run_times": {"this_property": ["HSE06 single point with band energies (24 atoms, 18 k-points, bands at 8 k-points, spin-polarised): 62 s on 16 vCPUs (AMD EPYC).", "r²SCAN single point with independent-particle optics (24 atoms, 96 k-points, 48-point k-mesh for the optics, 255 bands, k·p interpolation between the k-points, spin-polarised): 3.7 min on 16 vCPUs (Intel Xeon).", "r²SCAN single point with independent-particle optics (24 atoms, 96 k-points, 1 k-point for the optics, 74 empty bands, spin-polarised): 2.9 min on 16 vCPUs (Intel Xeon).", "Together these used 2.0 vCPU-hours."]}}